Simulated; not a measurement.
{"formula": "Sc3IrO7", "space_group": "C222_1", "property": "orbital make-up of the electronic states", "method": {"name": "r²SCAN, with Löwdin's projections of the states", "program": "our DFT code", "known_error": "In our tests on 61 crystals, our DFT code and VASP agreed within 0.05 eV on a centre and 1 point on a share nine times in ten, but another choice of orbitals often changes a share by 10 to 60% of itself, and typically moves a centre by 0.1 eV, or by 0.3 for an early metal's d and 0.7 for a metal's p."}, "notes": ["Our DFT code projects the states on free atoms' orbitals, made orthogonal by Löwdin's method, and our own script averages over energy, so counts and shares are approximate.", "A shell's centre is the mean energy of the middle 80% of its filled states, over all its element's atoms, and its marks are the means around their 10% and 90% points. Its count includes its share of the bonds, so a formally empty shell has one too.", "What a shell has below the lowest energy that is counted, as in the 2s bands of N, O and F, is left out, so its count can be short.", "Energies are from the valence-band top, and states are counted down to −12 eV. A shell may have gaps between its marks, so its centre is a mean and needn't be a level. Weight in a distant band can pull a mark far out, and the centre too.", "The shares of the highest filled and the lowest empty state are means over any states that are degenerate with them. Those within 0.3 eV can differ, since a flatter band nearby can outweigh that state.", "The rest of the states lies in shells that aren't named, such as most elements' outer s, or in no orbital, as between the atoms. Most metals' empty p shells aren't projected on, so their neighbours' counts and shares take in part of that weight.", "The d shell of Sc is wide enough to take in part of the neighbours' states, so its weight in the filled states can be too high.", "These states are calculated without spin–orbit coupling, which would split Ir 5d, and could mix or swap the make-up of the band edges.", "The remaining notes are on the crystal's structure and ground state.", "The ground state's band edges weren't searched for again with spin–orbit coupling, so its gap with that may be too wide. The ground state's two gaps alone don't show whether spin–orbit coupling has inverted the bands.", "The magnetic orders were compared without spin–orbit coupling, which is strong on Ir, and can change which is lowest.", "r²SCAN can choose the wrong magnetic order, or give one to a crystal that really has none."], "caution": "The crystal's structure or ground state is in some doubt; see the notes after the results.", "structure": {"cell": {"a": 7.155, "b": 9.945, "c": 6.954}, "sites": [["Sc", "4a", 0.034, 0, 0], ["Sc", "8c", 0.2325, 0.2648, 0.7546], ["Ir", "4a", 0.5014, 0, 0], ["O", "4b", 0, 0.1316, 0.25], ["O", "4b", 0, 0.5849, 0.25], ["O", "4b", 0, 0.8605, 0.25], ["O", "8c", 0.1943, 0.3695, 0.0352], ["O", "8c", 0.2104, 0.3756, 0.4725]], "relaxed_in": "r²SCAN", "starting_structure": "a calculated one from the Alexandria database"}, "values": {"filled_shells": {"Sc 3d": {"electrons_per_atom": 1.1, "centre_eV": -3.34, "lower_mark_eV": -5.9, "upper_mark_eV": -1.5}, "Ir 5d": {"electrons_per_atom": 6.3, "centre_eV": -4.31, "lower_mark_eV": -7.3, "upper_mark_eV": -0.4}, "O 2p": {"electrons_per_atom": 4.9, "centre_eV": -3.28, "lower_mark_eV": -6.3, "upper_mark_eV": -1.3}}, "shares_within_0.3_eV_of_the_valence_band_top_percent": {"Ir 5d": 51, "O 2p": 41, "Sc 3d": 4, "the rest": 3}, "shares_within_0.3_eV_of_the_conduction_band_bottom_percent": {"Ir 5d": 59, "O 2p": 33, "Sc 3d": 5, "the rest": 2}, "shares_of_the_highest_filled_state_percent": {"O 2p": 53, "Ir 5d": 43, "Sc 3d": 1, "the rest": 3}, "shares_of_the_lowest_empty_state_percent": {"Ir 5d": 62, "O 2p": 28, "Sc 3d": 8, "the rest": 2}}, "ground_state": {"method": "r²SCAN", "program": "our DFT code", "energy_above_hull_meV_per_atom": 62, "magnetic_order": "antiferromagnetic"}, "notes_on_the_results": {"notes": ["The remaining notes are on the crystal's structure and ground state.", "Without a U, the gap in r²SCAN of a compound with moments on an open d shell can be several times too narrow.", "By the formula's charges, its Ir has four 5d electrons, and in an octahedron spin–orbit coupling usually leaves such an ion with no moment (J = 0). So the real crystal may well have no moments on Ir, and no order of them. In our tests K₂OsBr₆ and Ba₂YIrO₆ kept their moments even with the coupling, though both are really non-magnetic (Warzanowski et al., doi:10.1103/PhysRevB.108.125120, 2023; and Hammerath et al., arXiv:1707.06027, 2017)."]}, "run_times": {"this_property": ["Our DFT code, r²SCAN single point with density of states (44 atoms, 60 k-points, 384-point k-mesh for the density of states, spin-polarised): 7.7 min on 16 vCPUs (AMD EPYC)."]}}